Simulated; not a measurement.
{"formula": "K2NaFeF6", "space_group": "Fm-3m", "property": "magnetic ground state among collinear orders", "method": {"name": "r²SCAN+U (U = 2.5 eV on Fe)", "program": "dft", "known_error": "On oxides and halides with a U in our tests, it told rightly whether a magnet has a net moment or is an antiferromagnet in 158 of 184, missed measured ordered moments by 0.3 μB on average, and gave an order to 10 of 11 that really have none. Its competing phases and elements may have used one too. Put on one zero, their energies agreed within 0.13 meV per atom in nine of ten, but about one magnetic run in fifty ended in another state."}, "notes": ["The moments are spins alone, and a site's is that within a sphere whose radius is about 0.4 of its atom's shortest bond.", "In our tests on five chlorides and bromides, the gap in r²SCAN with a U was up to 1.5 eV too narrow. We have tested no fluoride, whose gap may be several eV too narrow."], "caution": "Some of these results are doubtful; see the notes after them.", "values": {"magnetic_order": "antiferromagnetic", "kind_of_order_is_decided_in_this_method": true, "net_moment_μB_per_formula_unit": 0.0, "site_moments_μB": {"Fe": [4.08, -4.08], "F": [0.09, -0.09]}, "list_of_orders": [{"order": "the ground state's order (spins opposed in 2/3 of the Fe–Fe pairs at 5.86 Å)", "energy_meV_per_magnetic_atom": -0.8}, {"order": "spins opposed in half of the Fe–Fe pairs at 5.86 Å", "energy_meV_per_magnetic_atom": -0.7}, {"order": "parallel spins", "energy_meV_per_magnetic_atom": 0}, {"order": "no moments", "energy_meV_per_magnetic_atom": 3402}]}, "structure": {"cell": {"a": 8.293}, "sites": [["K", "8c", 0.25, 0.25, 0.25], ["Na", "4a", 0, 0, 0], ["Fe", "4b", 0.5, 0.5, 0.5], ["F", "24e", 0.2666, 0, 0]], "relaxed_in": "r²SCAN+U (U = 2.5 eV on Fe)", "starting_structure": "a calculated one from the Materials Project"}, "ground_state": {"method": "r²SCAN+U", "program": "dft", "energy_above_hull_meV_per_atom": 0}, "notes_on_the_results": {"notes": ["By their coarse meshes of k-points, the list's energies can be several meV off.", "The lowest orders that were compared lie within 1 meV per magnetic atom of each other, so in this method the crystal would order only below about 10 K, if at all, unless other pairs of spins couple more strongly.", "Spins are opposed in 2/3 of the Fe–Fe pairs at 5.86 Å and in none at 8.29 Å. The spins form alternating (100) layers, 4.1 Å apart.", "This is the lowest state found from four collinear starts. The list's distances and energies, per Fe, are from rougher runs with fewer k-points, on the structure relaxed from parallel spins. With the full k-points, and relaxed only where that promised a gain, this state lies 0.8 meV per Fe below parallel spins. Relaxing this order promised next to no gain, so its structure is the one to which the parallel start relaxed. In the list, the state at +3402 is a metal."]}}